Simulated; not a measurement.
{"formula": "V3SI3Br4", "space_group": "Cm", "property": "electric field gradients and quadrupole couplings", "method": {"name": "r²SCAN+U+rVV10 (U = 1 eV on V)", "program": "dft", "known_error": "In our tests on 74 crystals, none a known magnet or with a U, 83 quadrupole couplings lay typically 10% from the measured ones, but small ones can be far off, and in four salts with nearly degenerate d orbitals Fe's Mössbauer splittings were mostly 1.6 to 3 times too large."}, "notes": ["The gradients are for atoms at rest. Vzz is the tensor's principal value of largest size. A coupling is the size of eQVzz/h, for the isotope's tabulated quadrupole moment Q (Stone, IAEA, INDC(NDS)-0833, 2021). A site's number counts its element's sites in the structure's order.", "Spin–orbit coupling is left out, which can move the gradients at and beside I. In our tests it moved some heavy elements' by next to nothing, and Bi's in Bi₂Se₃ by over half.", "The gradients are those of the magnetic state, whose order, uneven filling of the orbitals or slight distortion can give a site a gradient or an asymmetry that the structure's symmetry forbids. Where it makes a site's atoms differ, the largest is given. An NQR line leaves out the hyperfine field of that order, which would split it.", "The remaining notes are on the crystal's structure and ground state.", "In our tests on five chlorides and bromides, the gap in r²SCAN with a U was up to 1.5 eV too narrow.", "With spin–orbit coupling a gap in r²SCAN+U+rVV10 is usually too narrow, so it needn't be nearer the real one than the gap without.", "r²SCAN+U+rVV10 can choose the wrong magnetic order, or give one to a crystal that really has none.", "With a U, an order of the d orbitals can distort a crystal far more than it really does."], "caution": "The crystal's structure or ground state is in some doubt; see the notes after the results.", "structure": {"cell": {"a": 13.125, "b": 7.498, "c": 6.348, "beta": 90.29}, "sites": [["V", "2a", 0, 0, 0], ["V", "4b", 0.2369, 0.2327, 0.9972], ["S", "2a", 0.1591, 0, 0.8037], ["I", "2a", 0.6593, 0, 0.7434], ["I", "4b", 0.409, 0.2496, 0.7478], ["Br", "2a", 0.3221, 0, 0.235], ["Br", "2a", 0.8245, 0, 0.2213], ["Br", "4b", 0.0784, 0.2415, 0.2316]], "relaxed_in": "r²SCAN+U+rVV10 (U = 1 eV on V)", "starting_structure": "a calculated one, made by putting other elements into a structure from the Materials Project or the Crystallography Open Database and relaxing it with the learned potential PET-OMat"}, "values": {"sites": {"V1": {"Vzz_1e21_V_per_m2": -8.88, "asymmetry": 0.03, "isotope": "51V", "quadrupole_coupling_size_MHz": 11.2, "highest_NQR_line_MHz": 2.39}, "V2": {"Vzz_1e21_V_per_m2": 6.49, "asymmetry": 0.54, "isotope": "51V", "quadrupole_coupling_size_MHz": 8.16, "highest_NQR_line_MHz": 1.7}, "S": {"Vzz_1e21_V_per_m2": -2.11, "asymmetry": 0.41, "isotope": "33S", "quadrupole_coupling_size_MHz": 3.54, "highest_NQR_line_MHz": 1.82}, "I1": {"Vzz_1e21_V_per_m2": -30.3, "asymmetry": 0.35, "isotope": "127I", "quadrupole_coupling_size_MHz": 504, "highest_NQR_line_MHz": 148}, "I2": {"Vzz_1e21_V_per_m2": -28.0, "asymmetry": 0.46, "isotope": "127I", "quadrupole_coupling_size_MHz": 465, "highest_NQR_line_MHz": 134}, "Br1": {"Vzz_1e21_V_per_m2": -21.3, "asymmetry": 0.11, "Vzz_axis": "at 90° to its shortest bond (to V)", "isotope": "79Br", "quadrupole_coupling_size_MHz": 159, "highest_NQR_line_MHz": 79.5}, "Br2": {"Vzz_1e21_V_per_m2": -6.49, "asymmetry": 0.06, "Vzz_axis": "along c", "isotope": "79Br", "quadrupole_coupling_size_MHz": 48.4, "highest_NQR_line_MHz": 24.2}, "Br3": {"Vzz_1e21_V_per_m2": -18.6, "asymmetry": 0.26, "Vzz_axis": "at 90° to its shortest bond (to V)", "isotope": "79Br", "quadrupole_coupling_size_MHz": 139, "highest_NQR_line_MHz": 70.3}}}, "ground_state": {"method": "r²SCAN+U+rVV10", "program": "dft", "energy_above_hull_meV_per_atom": 55, "magnetic_order": "ferromagnetic"}, "notes_on_the_results": {"notes": ["By Löwdin's projections, Br1's p orbital along the axis of Vzz holds 1.92 electrons, and the two across it 1.74 each on average; Br2's p orbital along the axis of Vzz holds 1.84 electrons, and the two across it 1.80 each on average; Br3's p orbital along the axis of Vzz holds 1.89 electrons, and the two across it 1.75 each on average. These counts move charge from anions to cations, so they compare only between sites with like neighbours, and to about 0.03 electron. In our tests an imbalance of under 0.2 electron followed the gradient poorly.", "The remaining notes are on the crystal's structure and ground state.", "The crystal's relaxation began in space group P3m1 with 11 atoms in the primitive cell, and didn't keep that symmetry.", "The electrons with a U may settle in several states, and this is the lowest that a search found in this cell."]}, "run_times": {"this_property": ["r²SCAN+U+rVV10 single point with electric field gradients (11 atoms, 120 k-points, spin-polarised): 71 s on 16 vCPUs (Intel Xeon).", "r²SCAN+U+rVV10 single point (11 atoms, 120 k-points, spin-polarised): 71 s on 16 vCPUs (Intel Xeon).", "Together these used 38 vCPU-minutes."]}}